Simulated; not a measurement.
{"formula": "CeRhGe", "space_group": "Pnma", "property": "optical response and colour of a metal", "method": {"name": "r²SCAN", "program": "dft", "known_error": "In our tests on 21 metals, its reflectance near 633 nm missed the measured one by 4 percentage points in the median, but by 19 to 28 in copper, TiN and AuAl₂, and in an earlier test by 38 in VN."}, "notes": ["The spectrum is that of independent particles, without local fields or spin–orbit coupling. The free electrons' damping isn't calculated, but taken as 0.1 eV. The transitions between bands are smeared by 0.1 eV, and their lifetimes, which would smooth peaks and dips, are left out.", "A reflectance is a flat surface's at normal incidence, and the colour is that of its mirror reflection in daylight. They and ε are means over polarisations. The film is free-standing and has that mean ε, and the sunlight is AM1.5G. The sphere is far smaller than the wavelength, and a value for a range is a mean over photon energy.", "These are the figures of the magnetic order that is given, and can change much with that order. The plasma energy and colour can be far off if the moments are false. Correlation, which makes the electrons of a narrow f band heavier, is left out, so the real plasma energies are probably lower. r²SCAN misplaces the f levels of Ce, so the transitions from or to them are unreliable.", "The lowest plasmon is taken as the first energy at which ε₁ rises through zero with an ε₂ under 2, or under 5 if that zero is sharp. The strongest peak of energy loss can lie far higher. Over 8 eV ε₁ often grazes zero, so the plasmon can be many eV wide, and another zero could have counted. Its energy hasn't been tested against measurement.", "The remaining notes are on the crystal's structure and ground state.", "A real form can lie above another if it is made at high pressure or temperature. DFT can also misrank two forms, as r²SCAN puts rutile above anatase, and hcp Co above bcc.", "r²SCAN leaves the 4f electron of trivalent Ce at the Fermi level, which can make an insulator a metal. A partly filled 4f shell has several states in r²SCAN, and a calculation can end in one that is up to 0.1 eV per atom above the lowest.", "r²SCAN can give a metal moments that are too large, or that the real one lacks, and can choose the wrong order."], "caution": "The crystal's structure or ground state is in some doubt; see the notes after the results.", "values": {"unscreened_plasma_energy_of_free_electrons_eV": 0.97, "least_unscreened_plasma_energy_over_polarisations_eV": 0.84, "polarisation_of_plasmon_and_onset": "along c", "lowest_plasmon_eV": 14.63, "interband_onset_eV": null, "reflectance_percent": {"450 nm": 47, "550 nm": 49, "633 nm": 49, "650 nm": 49}, "permittivity_at_633_nm": {"ε1": 6.9, "ε2": 20}, "interband_ε2": {"0.5 eV": 45, "0.75 eV": 42, "1 eV": 36, "1.25 eV": 30, "1.5 eV": 25, "2 eV": 20, "3 eV": 16, "5 eV": 9.1}, "colour_CIELAB": {"L*": 75, "a*": 0, "b*": 2, "C*": 2}, "sunlight_absorbed_by_an_opaque_piece_percent": 47, "daylight_through_a_10_nm_film_percent": 24, "width_of_hyperbolic_range_eV": 0.0, "absorption_of_a_small_sphere_in_water_um2_per_um3": {"400 to 700 nm": 12, "700 to 1350 nm": 4.5}, "mean_interband_ε2_from_800_to_2500_nm": 36}, "structure": {"cell": {"a": 7.481, "b": 4.453, "c": 7.023}, "sites": [["Ce", "4c", 0.0147, 0.25, 0.1724], ["Rh", "4c", 0.3657, 0.25, 0.9318], ["Ge", "4c", 0.1982, 0.25, 0.6122]], "relaxed_in": "r²SCAN", "starting_structure": "a measured one from the Crystallography Open Database"}, "ground_state": {"method": "r²SCAN", "program": "dft", "energy_above_hull_meV_per_atom": 25, "magnetic_order": "antiferromagnetic", "kind_of_order_is_decided_in_this_method": false}, "notes_on_the_results": {"notes": ["The free electrons' plasma energy is 0.97 eV (0.8 along a, 0.9 along b and 1.1 along c). The plasmon is given for light polarised along c, where the crystal conducts best. That polarisation's ε₁ first rises through zero at 1.09 eV, but with an ε₂ of 37 that is too damped to count as a plasmon. The lowest zero that is sharp, or has little loss, is the plasmon at 14.63 eV.", "For light polarised along c, the ε₂ of the transitions between bands is already over 1 at 0.3 eV, the lowest energy that is looked at, so no onset is given. A clear window, in which it stays under 1 just above the plasmon, is looked for only where the plasmon lies under 5 eV.", "At 633 nm, depending on the polarisation, it reflects 47% along a, 50% along b and 52% along c, a contrast of 5 points.", "The absorption of a small sphere of it in water has no strong, clear peak between 0.5 and 5 eV, but rises to 57 μm² per μm³ by 5 eV. The sphere's plasmon needs ε₁ near −3.5 and a small ε₂.", "From 3.82 eV to 4.24 eV, ε₁ is negative for one polarisation and positive for another, and that is the widest of several such stretches. But to count as hyperbolic it has to be larger in size than ε₂ in both, and no such range is 0.05 eV wide. Within that stretch it comes nearest at 4.08 eV, where ε is −0.87 + 13i along a, 2.4 + 15i along b and −1.7 + 13i along c.", "The remaining notes are on the crystal's structure and ground state.", "Started from a learned potential's guess instead, DFT relaxes the crystal into another form, with space group Pnma and 19.77 Å³ per atom, which is 3 meV per atom lower.", "The crystal lies 25 meV per atom above another structure of this formula, one from Alexandria in space group Pmmn."]}, "run_times": {"this_property": ["r²SCAN single point with independent-particle optics (12 atoms, 400 k-points, 136 empty bands, spin-polarised): 2.5 h on 16 vCPUs (AMD EPYC)."]}}